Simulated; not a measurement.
{"formula": "Zn4OS3", "space_group": "P-43m", "property": "infrared spectrum", "method": {"name": "r²SCAN, from the harmonic vibrations at Γ and the Born charges", "program": "dft", "known_error": "In our tests of r²SCAN on 200 measured infrared and Raman lines of 41 crystals, half of the frequencies were within 1.6% and nine in ten within 7%, soft ones worst, but no intensity was compared with a measurement."}, "notes": ["By symmetry, the optical modes are A1 + E, seen in Raman spectra alone; 4T2, seen in both Raman and infrared spectra; and 2T1, seen in neither.", "Only a few kinds of bond are examined in naming a mode's motion, so it may also stretch others.", "The lines are at their harmonic, transverse frequencies. Stability away from Γ wasn't calculated. Intensities are areas, averaged over directions and for a mole of the formula as it's written. A relative one has the largest as 100, and is null where symmetry forbids the line. Only the main shares of the kinetic energy are given.", "The remaining notes are on the crystal's structure and ground state.", "The gap of an oxide of Zn, Cd, In or tetravalent Sn in r²SCAN is often half the real one."], "values": {"infrared_active_lines": 4, "strongest_line_cm-1": 280, "its_intensity_km_per_mol": 2068, "total_intensity_km_per_mol": 3003, "highest_polar_longitudinal_frequency_cm-1": 437, "lines": [{"frequency_cm-1": 97, "symmetry": "T1", "relative_intensity": null, "raman_active": false, "kinetic_energy": "Zn 83%, S 17%", "motion": "turns Zn₄O groups"}, {"frequency_cm-1": 103, "symmetry": "T2", "relative_intensity": 0, "raman_active": true, "kinetic_energy": "Zn 87%", "motion": "bends Zn₄O groups"}, {"frequency_cm-1": 219, "symmetry": "E", "relative_intensity": null, "raman_active": true, "kinetic_energy": "Zn 100%", "motion": "bends Zn₄O groups"}, {"frequency_cm-1": 226, "symmetry": "A1", "relative_intensity": null, "raman_active": true, "kinetic_energy": "Zn 100%", "motion": "stretches Zn–O symmetrically"}, {"frequency_cm-1": 280, "symmetry": "T2", "relative_intensity": 100, "raman_active": true, "kinetic_energy": "S 65%, Zn 32%", "motion": "stretches Zn–S"}, {"frequency_cm-1": 316, "symmetry": "T1", "relative_intensity": null, "raman_active": false, "kinetic_energy": "S 83%, Zn 17%", "motion": "stretches Zn–S"}, {"frequency_cm-1": 332, "symmetry": "T2", "relative_intensity": 11, "raman_active": true, "kinetic_energy": "S 86%", "motion": "stretches Zn–S"}, {"frequency_cm-1": 400, "symmetry": "T2", "relative_intensity": 34, "raman_active": true, "kinetic_energy": "O 87%", "motion": "stretches Zn–O antisymmetrically"}]}, "structure": {"cell": {"a": 5.178}, "sites": [["Zn", "4e", 0.2276, 0.2276, 0.2276], ["O", "1a", 0, 0, 0], ["S", "3c", 0, 0.5, 0.5]], "relaxed_in": "r²SCAN", "starting_structure": "a calculated one from the Open Quantum Materials Database"}, "ground_state": {"method": "r²SCAN", "program": "dft", "energy_above_hull_meV_per_atom": 79, "magnetic_order": "none"}, "notes_on_the_results": {"notes": ["The Born charges, as means over directions and each element's atoms, are 2.07 for Zn, −2.62 for O and −1.88 for S. A flat surface's strongest phonon polariton, at which the permittivity is −1, lies at 429 cm⁻¹, and most of its motion is that of lines of higher frequency than the one at 280 cm⁻¹."]}, "run_times": {"this_property": ["r²SCAN DFPT Γ-point phonons, permittivity and Born charges with their ground state (8 atoms, 108 k-points, 256-point k-mesh for the density and further k-points of its own for the field's response): 87 s on 4 vCPUs (AMD EPYC)."]}}